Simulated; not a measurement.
{"film": "amorphous Ga–Zn oxide (Ga:Zn = 1:5)", "defect": "one or two trapped holes", "method": "Plane-wave PAW DFT in our DFT code, at the one k-point (¼, ¼, ¼) and at the film's own fixed lattice. r²SCAN found the structures, with the middle of a smooth cutoff at 330 eV in the searches and then at 540 eV. HSE06, DD-PBE0 and HISS are single points at those structures, at 510 eV. DD-PBE0 has 1/ε∞ = 0.288 of exact exchange, by the film's calculated ε∞, and HISS is a double range-separated hybrid. An even number of electrons was relaxed without spin, and then tested for a lower magnetic state in r²SCAN, but not in the hybrids. \"HSE06, relaxed\" is no single point, but has each structure converged again in HSE06. At each charge DFT relaxed starting structures about the site. Where a first round of those gave a form of the wanted sort, with an even number of electrons, a learned potential proposed more. The lowest form of that sort was taken, which needn't be the lowest in the cell. Where hops were searched, it then settled, step by step, into any lower minimum that it reaches with its charge kept, either over less than 0.2 eV or, if that minimum is no hop away, by a way no higher than its lowest hop. The film wasn't annealed about it. No atom comes or goes, and charge 0 is the perfect film. At +2 two O are bonded, as a peroxide. The first starts lay within about 3.5 Å of the chosen O, and were followed wherever they relaxed to. At +1 one hole is trapped, within 4.2 Å of the chosen O, and may lie on other atoms. A single hole counts as trapped if two atoms have at least 0.45 of its spin in r²SCAN, by Hirshfeld's moments. r²SCAN tends to spread a hole, and to distort the film too little about it. It may find none where a hybrid would, and the hybrids' single points may bind one too weakly. That, or a missed form, would make the correlation energy U too low. So a hole was also relaxed in HSE06 directly, with the metals pushed back from one O near the defect, and the spin set there. It began from r²SCAN's lowest minimum, or from the form with no hole, and r²SCAN's starts may include its result. In \"HSE06, relaxed\", levels and comparisons between sites take the lower of the two forms, unless that hole went over 4.2 Å away. Where it's over 0.1 eV the lower, those comparisons leave out the other methods' values that involve this charge, as a film's means always do. They leave out those values in every method where HSE06's hole didn't stay at the defect, and r²SCAN's lies over 0.2 eV above one that spread or went elsewhere. A formation energy has the Fermi level at the same method's conduction edge and has Kumagai and Oba's correction for a charge's images. A level (q/q′) is the Fermi level at which those charges' lowest forms tie. Unless they say otherwise, levels are counted from the same method's conduction edge in the perfect cell, with its atoms at rest, so a positive one is in the band. The valence edge is that cell's highest filled level, and a level under it means that the holes would rather be in the band. Two charges' forms may lie at different places, and what is calculated from both then includes the energy of that move. A site that has no such form, as one that traps nothing, has no value. Two sites that lead to one form count once. Each quantity is over the sites that have it in all the methods shown, if there are at least four, and a method that lacks over a fifth of its sites isn't shown. Any groups are by the metals about the defect's anion, or for a level or a filling about the O that was taken out.", "film's_making": "The film is modelled by 7 cubic, periodic and stoichiometric cells of 150 atoms, with no surface and no hydrogen of their own. A learned potential cooled each from a melt, at 30 K/ps from 1,900 to 700 K, at no pressure. Most compositions were cooled more slowly, but those like this one then tend to crystallise. 1 more of this film's cells was dropped for beginning to crystallise. r²SCAN relaxed the cells to zero pressure, though a cube keeps a shear stress of about 1 GPa, and aged them: it put a vacancy (neutral, and +2) or a proton at each O, or a hydride beside each metal atom, relaxed, undid that and relaxed again, and kept any form that was over 0.04 eV lower with no O–O or metal–metal bond. A wider search can still find lower ones. A sputtered or ALD film isn't made so, and its structure may differ.", "known_errors": {"levels": "At 30 sites of ten such defects in three compositions, r²SCAN's search was repeated with up to twice the starts and other random shakes. Of their 55 forms, 51 kept their energy within 0.05 eV. The other four differed by 0.3 to 0.5 eV (20 to 35% of r²SCAN's mean gap), two each way, so a search can miss a lower form. In cells four times as large, relaxed again in r²SCAN at the lower cutoff and with no new search, 55 formation energies moved by 0.13 eV, and 39 levels by 0.12 (root mean squares; both about 9% of that gap). Those of charged added O, of two holes and of two trapped electrons moved by up to 0.5. One lone hole spread further there. At the same structures, 16 r²SCAN levels differed in VASP by 0.04 eV, and 47 formation energies by 0.08 (root mean squares; 3 and 6% of that gap). From each method's conduction edge, 27 two-electron levels of added O, and of N, F or Cl in an O's place, lay on average 0.60 eV higher in r²SCAN than in the RPA with G₀W₀'s edge, and 0.42 higher in HSE06 (20 and 14% of G₀W₀'s gap). DD-PBE0's and HISS's differed from the RPA's by 2 and 4% of it (root mean squares)."}, "lab_check": {"levels": "No energy or level of this defect in an amorphous film was compared with a measurement, so those and their trends with composition are unchecked. We found no sound measured energy of a peroxide of In, Ga or Zn. In crystals, the enthalpies of making Li₂O₂, SrO₂ and BaO₂ from their metals' oxides and O₂ were compared with measured ones, at 298 K and with r²SCAN's harmonic modes. HSE06's were too high by 0.29 eV for each added O (a root mean square; 49% of their size), which misses our bar of 0.2 eV, DD-PBE0's by 49%, HISS's by 41% and r²SCAN's by 27%. HSE06's changes between metals were off by 17% of the measured changes, within our bar of 50%. In crystalline β-Ga₂O₃ a spin resonance is put down to a hole that traps itself on one O, though that is disputed. r²SCAN's search found none there, which is a miss. HSE06's direct relaxation was added after that, and so doesn't count, but traps one, with its level 0.14 eV (3% of the gap) over the valence edge. HSE06's gap of amorphous InGaZnO₄ is 21% under measured ones, and DD-PBE0's and HISS's are 8 to 9% over."}, "density_g/cm³": 5.27, "sites": "7 in 7 cells, each an O that was chosen for having the largest share of its cell's highest filled level in r²SCAN", "of_which_are_in_a_lower_form_of_their_cell,_to_which_the_defect_led,_and_needn't_be_typical": 2, "mean_gap_eV": {"r²SCAN": 1.34, "HSE06": 2.53, "DD-PBE0": 3.6, "HISS": 3.42, "HSE06, relaxed": 2.56}, "sites_with_a_form_from_r²SCAN's_search,_by_charge": {"+2": 7, "+1": 6}, "the level (+2/0) from the conduction edge, in eV": {"sites": 7, "mean": {"r²SCAN": -1.57, "HSE06": -1.83, "DD-PBE0": -2.3, "HISS": -2.28, "HSE06, relaxed": -1.84}, "standard_deviation": {"r²SCAN": 0.18, "HSE06": 0.2, "DD-PBE0": 0.21, "HISS": 0.24, "HSE06, relaxed": 0.2}, "least": {"r²SCAN": -1.85, "HSE06": -2.12, "DD-PBE0": -2.6, "HISS": -2.59, "HSE06, relaxed": -2.12}, "most": {"r²SCAN": -1.27, "HSE06": -1.51, "DD-PBE0": -1.94, "HISS": -1.83, "HSE06, relaxed": -1.52}}, "the level (+2/+1) from the conduction edge, in eV": {"sites": 7, "mean": {"HSE06, relaxed": -1.47}, "standard_deviation": {"HSE06, relaxed": 0.43}, "least": {"HSE06, relaxed": -1.89}, "most": {"HSE06, relaxed": -0.64}}, "the level (+1/0) from the conduction edge, in eV": {"sites": 7, "mean": {"HSE06, relaxed": -2.2}, "standard_deviation": {"HSE06, relaxed": 0.16}, "least": {"HSE06, relaxed": -2.39}, "most": {"HSE06, relaxed": -1.97}}, "the level (+2/0) over the valence edge, in eV": {"sites": 7, "mean": {"r²SCAN": -0.23, "HSE06": 0.7, "DD-PBE0": 1.31, "HISS": 1.14, "HSE06, relaxed": 0.72}, "standard_deviation": {"r²SCAN": 0.2, "HSE06": 0.2, "DD-PBE0": 0.22, "HISS": 0.26, "HSE06, relaxed": 0.21}, "least": {"r²SCAN": -0.55, "HSE06": 0.4, "DD-PBE0": 0.99, "HISS": 0.81, "HSE06, relaxed": 0.42}, "most": {"r²SCAN": 0.1, "HSE06": 1.05, "DD-PBE0": 1.69, "HISS": 1.63, "HSE06, relaxed": 1.08}}, "the level (+2/+1) over the valence edge, in eV": {"sites": 7, "mean": {"HSE06, relaxed": 1.09}, "standard_deviation": {"HSE06, relaxed": 0.44}, "least": {"HSE06, relaxed": 0.65}, "most": {"HSE06, relaxed": 1.96}}, "the level (+1/0) over the valence edge, in eV": {"sites": 7, "mean": {"HSE06, relaxed": 0.36}, "standard_deviation": {"HSE06, relaxed": 0.16}, "least": {"HSE06, relaxed": 0.19}, "most": {"HSE06, relaxed": 0.62}}, "the correlation energy U, which is the second electron's level less the first's, in eV": {"sites": 7, "mean": {"HSE06, relaxed": -0.73}, "standard_deviation": {"HSE06, relaxed": 0.52}, "least": {"HSE06, relaxed": -1.75}, "most": {"HSE06, relaxed": -0.1}}, "the formation energy at charge +2, in eV": {"sites": 7, "mean": {"r²SCAN": 3.13, "HSE06": 3.66, "DD-PBE0": 4.6, "HISS": 4.56, "HSE06, relaxed": 3.67}, "standard_deviation": {"r²SCAN": 0.37, "HSE06": 0.39, "DD-PBE0": 0.42, "HISS": 0.48, "HSE06, relaxed": 0.39}, "least": {"r²SCAN": 2.54, "HSE06": 3.02, "DD-PBE0": 3.88, "HISS": 3.66, "HSE06, relaxed": 3.03}, "most": {"r²SCAN": 3.7, "HSE06": 4.25, "DD-PBE0": 5.19, "HISS": 5.18, "HSE06, relaxed": 4.24}}, "the formation energy at charge +1, in eV": {"sites": 7, "mean": {"HSE06, relaxed": 2.2}, "standard_deviation": {"HSE06, relaxed": 0.16}, "least": {"HSE06, relaxed": 1.97}, "most": {"HSE06, relaxed": 2.39}}}